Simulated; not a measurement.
{"subject": "Diffusion of one V adatom on bare InP(110)", "series": ["Adatoms on bare InP(110), in which the adatom changes", "V adatoms on bare faces of compounds and semiconductors, in which the substrate changes"], "substrate": "The cell has In₃₀P₃₀ and one adatom, in 12.49 × 11.77 Å at 90°, and is 24.3 Å high. The slab was cut from the bulk crystal, with 5 atomic layers and a bare, relaxed back. The lowest 2 are held. Its lattice constants are r²SCAN+rVV10's. The clean slab was relaxed in each semilocal method, also from one random shake, which found nothing lower by over 0.02 eV.", "method": {"r²SCAN+rVV10": "Plane-wave PAW in the DFT code, with a cutoff of 450 eV (the middle of a smooth one), 2 × 2 k-points shifted off Γ, Gaussian smearing of 0.01 eV extrapolated to zero, and a dipole correction. Spin is collinear, with a free moment. Each site and saddle is converged to 0.03 eV/Å on DFT's own forces, and each saddle's DFT curvature along its path is negative or nearly zero, unless a doubt says otherwise. Forces had an SCF tolerance of 1e-6 eV an atom, which is looser than the default. Each energy had the default, and the program's search for lower electronic states.", "rev-vdW-DF2": "Converged in the same way in the same cell, with a cutoff of 420 eV. r²SCAN+rVV10's points didn't give its barriers, so it had a search of its own, from those paths.", "PBEsol": "Converged in the same way in the same cell, with a cutoff of 420 eV. It had a search of its own, from r²SCAN+rVV10's paths. Its search took in a site that another search had found, and that proved lower in this method.", "HSE06+D3(BJ)": "Single points on r²SCAN+rVV10's structures, at 420 eV, with the search for lower electronic states. D3 has its published weights, under which its coefficients can jump along a path, so the barriers are HSE06's without it. Only each route's highest saddle was repeated.", "search": "The learned potential PET-OMat-S v1.0.0, corrected to this case's 105 r²SCAN+rVV10 points, proposed the structures. From 17 unlike places it found 3 sites and traced 4 paths between sites. Exchange with the surface's atoms isn't covered. Every energy here is DFT's, but which sites a saddle joins, and the stability of each point in other directions, rest on that corrected potential. One more round let routes stop at minima beneath the surface that lie above the lowest site, and gave no clearly lower route on the corrected potential.", "left_out": "The energies have no zero-point or thermal part, and no spin–orbit coupling. The cell is neutral, and the surface has no defects but those named."}, "known_errors": ["Against 87 measured barriers on flat faces, mostly of metals, r²SCAN+rVV10's median error is 26% (0.08 eV), more often too high than too low, which misses our mark of 20%. Between cases that share an adatom or a substrate and differ by over 0.1 eV, it has the right order in 169 of 186 pairs, with a mean error of 47% of the mean difference. The measurements have errors too, and those of different laboratories sometimes differ severalfold. Only 9 of them aren't on metals (Ge(001), Si(001), TiO2(110), graphene), and there the median error is 31% (0.09 eV), or 26% in PBEsol.", "Against 26 measured adsorption energies of metal atoms, nearly all on metals, r²SCAN+rVV10's median error is 26% (0.53 eV; always guessing the measured median gives 15%), and it binds too strongly in 21. That misses our mark of 10%.", "A harder search from other starts, begun on another potential, was made for 19 random cases of this sort (4 slower ones, on the less symmetric faces above all, had not ended, and may do worse). It changed 1 of 18 barriers by over 0.03 eV (+0.12 eV), and 3 more had a value in only one of the searches. Rearranged structures are only met by chance, and it met one over 0.1 eV below the usual search's lowest in 4 of those cases. In one its lowest site was 0.1 eV (3%) lower.", "Thicker or wider slabs of this sort weren't tried with an adatom."], "meanings": "An adsorption energy is from the clean slab and the free atom, and is negative where the atom binds. A barrier for hopping is the highest saddle on the lowest route that was found from the adatom's lowest site to a copy of it, less that site's energy. A structure counts as rearranged, and not as a site, if an atom of the slab has left its place, or if the adatom lies over 2 Å below where it would touch the slab from above (by covalent radii).", "doubts": ["Some of these results are doubtful; see the notes after them."], "energies_eV": {"barrier for hopping, in the easiest direction": {"r²SCAN+rVV10": 0.515, "HSE06": 0.435}, "adsorption energy": {"r²SCAN+rVV10": -3.26, "rev-vdW-DF2": -3.488, "PBEsol": -3.768, "HSE06+D3(BJ)": -3.056}, "adsorption energy in the rearranged structure": {"r²SCAN+rVV10": -3.902}}, "not_found": ["The barrier for hopping in the easiest direction isn't given in rev-vdW-DF2, as its search lost the leading method's route beneath the surface.", "The barrier for hopping in the easiest direction isn't given in PBEsol, as its search lost the leading method's route beneath the surface.", "r²SCAN+rVV10 has no barrier for hopping in any other direction, as the paths that were tried lead down into a rearranged structure.", "rev-vdW-DF2 has no barrier for hopping in any other direction, as the paths that were tried lead down into a rearranged structure.", "PBEsol has no barrier for hopping in any other direction, as the paths that were tried lead down into a rearranged structure."], "agreement_between_methods": ["The barrier for hopping spans 0.080 eV among these 2 methods, or 17% of their mean size.", "The adsorption energy spans 0.712 eV among these 4 methods, or 21% of their mean size.", "They agree on the sign of each energy that more than one of them gives."], "routes_in_r²SCAN+rVV10": {"barrier for hopping, in the easiest direction": "The route runs along the [1-10] chains. On the corrected potential the route has 2 moves, of 2.7 and 2.7 Å, and advances by (-4.2, 0.0) Å."}, "sites_and_saddles_in_r²SCAN+rVV10": {"lowest site": {"nearest_neighbours_A": "2 P at 2.54, 1 P at 2.56, 1 In at 2.74, 1 In at 3.04, 1 In at 3.19, 1 In at 3.20", "height_over_the_clean_slab's_outermost_atom_A": -0.01, "most_displaced_atom_of_the_slab": "In, by 0.88 Å", "adatom's_Bader_charge_e": 0.99, "adatom's_Hirshfeld_moment_muB": 2.71, "cell's_moment_muB": 3.0, "highest_filled_and_lowest_empty_level_at_the_sampled_k_points_from_the_vacuum_eV": {"r²SCAN+rVV10": [-4.77, -3.81], "HSE06+D3(BJ)": [-4.82, -3.59]}, "atoms_around_the_adatom_A": "V 0.00 0.00 0.00; P -2.00 -1.56 -0.11; P 2.01 -1.55 -0.11; P 0.01 1.19 -2.27; In 0.00 2.73 0.17; In 0.01 -2.95 -0.76; In -2.07 -0.26 -2.41; In 2.09 -0.26 -2.41"}, "saddle of the hop in the easiest direction": {"energy_over_the_lowest_site_eV": 0.515, "nearest_neighbours_A": "1 P at 2.47, 1 P at 2.52, 1 In at 2.64, 1 In at 2.97", "height_over_the_clean_slab's_outermost_atom_A": 0.0, "most_displaced_atom_of_the_slab": "In, by 1.06 Å, with its neighbours 1 P at 2.51, 1 V at 2.64 Å", "adatom's_Bader_charge_e": 1.0, "adatom's_Hirshfeld_moment_muB": 2.83, "cell's_moment_muB": 3.0, "highest_filled_and_lowest_empty_level_at_the_sampled_k_points_from_the_vacuum_eV": {"r²SCAN+rVV10": [-4.79, -3.95], "HSE06+D3(BJ)": [-4.87, -3.5]}, "adatom's_rough_share_of_the_motion_along_the_path": 0.81, "atoms_around_the_adatom_A": "V 0.00 0.00 0.00; P -0.76 0.58 -2.28; P 1.26 -2.18 -0.15; In -1.30 2.29 0.26; In 1.30 -0.92 -2.51; P -2.79 -2.12 -0.02; In -0.83 -3.50 -0.71; P 1.10 3.53 0.03; In -2.82 -0.88 -2.30; In 3.22 2.42 -0.61; P 3.38 0.56 -2.34"}, "other site 1": {"energy_over_the_lowest_site_eV": 0.166, "place": "beneath the surface", "nearest_neighbours_A": "1 P at 2.23, 2 P at 2.63, 2 In at 2.70, 1 In at 2.91", "height_over_the_clean_slab's_outermost_atom_A": -0.61, "most_displaced_atom_of_the_slab": "In, by 0.99 Å, with its neighbours 1 P at 2.51, 1 V at 2.70 Å", "adatom's_Bader_charge_e": 1.08, "adatom's_Hirshfeld_moment_muB": 2.11, "cell's_moment_muB": 1.0, "highest_filled_and_lowest_empty_level_at_the_sampled_k_points_from_the_vacuum_eV": {"r²SCAN+rVV10": [-4.9, -4.29]}, "atoms_around_the_adatom_A": "V 0.00 0.00 0.00; P 0.00 2.21 0.29; P -1.96 -0.48 -1.68; P 1.97 -0.48 -1.69; In 2.44 0.89 0.74; In -2.44 0.89 0.74; In 0.00 -2.14 -1.98; P 0.00 -3.02 0.46"}, "other site 2": {"energy_over_the_lowest_site_eV": 0.557, "nearest_neighbours_A": "2 P at 2.34, 1 In at 2.61", "height_over_the_clean_slab's_outermost_atom_A": 0.93, "most_displaced_atom_of_the_slab": "In, by 1.22 Å, with its neighbours 1 P at 2.54, 1 V at 2.61 Å", "adatom's_Bader_charge_e": 0.93, "adatom's_Hirshfeld_moment_muB": 2.92, "cell's_moment_muB": 3.0, "highest_filled_and_lowest_empty_level_at_the_sampled_k_points_from_the_vacuum_eV": {"r²SCAN+rVV10": [-4.74, -3.68]}, "atoms_around_the_adatom_A": "V 0.00 0.00 0.00; P 2.11 -0.17 -1.00; P -2.11 -0.17 -1.00; In 0.00 -2.44 -0.93; In -2.07 1.11 -3.18; In 2.07 1.11 -3.18; P 0.00 2.60 -3.23"}, "rearranged structure": {"energy_over_the_lowest_site_eV": -0.642, "nearest_neighbours_A": "3 P at 2.40, 1 In at 2.99", "height_over_the_clean_slab's_outermost_atom_A": -0.41, "most_displaced_atom_of_the_slab": "In, by 3.34 Å, with its neighbours 2 P at 2.97, 1 V at 2.99 Å", "adatom's_Bader_charge_e": 1.09, "adatom's_Hirshfeld_moment_muB": 2.5, "cell's_moment_muB": 3.0, "highest_filled_and_lowest_empty_level_at_the_sampled_k_points_from_the_vacuum_eV": {"r²SCAN+rVV10": [-4.6, -3.65]}, "atoms_around_the_adatom_A": "V 0.00 0.00 0.00; P 0.00 -1.52 -1.86; P 1.96 1.34 0.38; P -1.96 1.34 0.38; In 0.00 -2.57 1.53; In 2.07 2.67 -1.77; In -2.07 2.67 -1.77; In 0.00 -0.12 -3.97; In 2.04 -3.05 -1.89; In -2.04 -3.05 -1.89; In -4.14 0.27 -0.20; In 4.14 0.27 -0.20"}}, "in_the_other_searches": {"rev-vdW-DF2": {"lowest site": {"nearest_neighbours_A": "1 P at 2.36, 2 P at 2.44, 1 In at 2.75, 1 In at 2.98, 1 In at 2.99, 1 In at 3.18", "size_of_the_adatom's_moment_muB": 2.19}, "saddle of the easiest hop": {"nearest_neighbours_A": "1 P at 2.24, 1 In at 2.67", "size_of_the_adatom's_moment_muB": 3.13}}, "PBEsol": {"lowest site": {"nearest_neighbours_A": "1 P at 2.28, 2 P at 2.29, 1 In at 2.78, 2 In at 2.90", "size_of_the_adatom's_moment_muB": 0.98}, "saddle of the easiest hop": {"nearest_neighbours_A": "1 P at 2.33, 1 In at 2.57, 1 P at 2.63", "size_of_the_adatom's_moment_muB": 2.64}}}, "clean_surface": {"band_edges_on_a_Γ_centred_2x2_mesh_from_the_vacuum_eV": {"r²SCAN+rVV10": [-5.41, -4.07], "HSE06+D3(BJ)": [-5.6, -3.91]}, "the_same_at_the_k_points_of_the_adatom's_runs,_which_can_miss_the_edges": {"r²SCAN+rVV10": [-5.66, -3.79], "HSE06+D3(BJ)": [-5.86, -3.61]}}, "free_atom": {"moment_muB": {"r²SCAN+rVV10": 5.0, "rev-vdW-DF2": 5.0, "PBEsol": 5.0, "HSE06+D3(BJ)": 5.0}, "has_fractional_occupations_in": ["rev-vdW-DF2", "PBEsol"], "note": "Each is that method's lowest state, while the real atom has 3 unpaired electrons (by ASE's table)."}, "notes_on_the_results": {"doubts": ["The search met a structure in which the atom has gone beneath the surface, or displaced or reacted with its atoms, and which is 0.64 eV lower in r²SCAN+rVV10, 0.84 eV lower in rev-vdW-DF2 and 0.33 eV lower in PBEsol. So any barriers are those of a metastable adatom, and the barrier to that structure, which wasn't calculated, may be lower.", "In r²SCAN+rVV10, rev-vdW-DF2 and PBEsol a path between sites that is lower than the hop leads down into a rearranged structure, on the corrected potential. It wasn't counted as a hop, so the atom may well sink or react before it hops, and no rates are given.", "At the lowest site the atom lies within the top layers, with six or more of their atoms around it, so it is no ordinary adatom.", "In PBEsol the spin differs between a site and its saddle. The barrier assumes that it changes freely, and a crossing of the two states elsewhere on the path could lie higher.", "The methods give the adatom unlike spins at its lowest site, with 2.7 μB in r²SCAN+rVV10, 2.2 μB in rev-vdW-DF2, 1.0 μB in PBEsol and 2.8 μB in HSE06+D3(BJ)."]}, "run_times": ["r²SCAN+rVV10 relaxation of a clean slab (60 atoms): 77 s on 16 vCPUs (AMD EPYC).", "search for sites and paths on the learned potential PET-OMat-S v1.0.0 (61 atoms): 252 s on 8 vCPUs (AMD EPYC).", "r²SCAN+rVV10 single points that steer the search in the DFT code, 15 runs (61 atoms): 14 to 30 s each on one H100.", "search for sites and paths on the learned potential PET-OMat-S v1.0.0, corrected to the DFT points so far, 20 runs (61 atoms): 100 to 2,372 s each on 8 vCPUs (AMD EPYC, Intel Xeon).", "r²SCAN+rVV10 points that settle a minimum, and its search for lower states, in the DFT code, 6 runs (61 atoms): 34 to 85 s each on one H100.", "r²SCAN+rVV10 points that settle a saddle, and its search for lower states, in the DFT code, 5 runs (61 atoms): 56 to 138 s each on one H100.", "r²SCAN+rVV10 single point of a clean slab, with the search for lower states, in the DFT code (60 atoms): 274 s on 16 vCPUs (Intel Xeon).", "r²SCAN+rVV10 states of a free atom in the DFT code (1 atoms): 68 s on 8 vCPUs (AMD EPYC).", "r²SCAN+rVV10 single point of a clean slab, for its band edges, in the DFT code (60 atoms): 9 s on one H200.", "r²SCAN+rVV10 single points for the adatom's vibrations in the DFT code, 2 runs (61 atoms): 31 to 33 s each on one H100.", "rev-vdW-DF2 relaxation of a clean slab, 2 runs (60 atoms): 17 to 62 s each on 16 vCPUs (AMD EPYC).", "rev-vdW-DF2 single point of a clean slab, with the search for lower states, in the DFT code (60 atoms): 73 s on 16 vCPUs (AMD EPYC).", "rev-vdW-DF2 states of a free atom in the DFT code (1 atoms): 48 s on 8 vCPUs (AMD EPYC).", "rev-vdW-DF2 points that settle a minimum, and its search for lower states, in the DFT code, 5 runs (61 atoms): 34 to 55 s each on one H100.", "rev-vdW-DF2 points that settle a saddle, and its search for lower states, in the DFT code, 4 runs (61 atoms): 32 to 131 s each on one H100.", "rev-vdW-DF2 single points that steer the search in the DFT code, 10 runs (61 atoms): 13 to 34 s each on one H100.", "PBEsol relaxation of a clean slab, 2 runs (60 atoms): 11 to 44 s each on 16 vCPUs (AMD EPYC).", "PBEsol single point of a clean slab, with the search for lower states, in the DFT code (60 atoms): 38 s on 16 vCPUs (AMD EPYC).", "PBEsol states of a free atom in the DFT code (1 atoms): 22 s on 8 vCPUs (AMD EPYC).", "PBEsol points that settle a minimum, and its search for lower states, in the DFT code, 9 runs (61 atoms): 29 to 41 s each on one H100.", "PBEsol points that settle a saddle, and its search for lower states, in the DFT code, 7 runs (61 atoms): 29 to 102 s each on one H100.", "PBEsol single points that steer the search in the DFT code, 24 runs (61 atoms): 10 to 28 s each on one H100.", "HSE06+D3(BJ) single point of a clean slab, with the search for lower states, in the DFT code (60 atoms): 29 s on one H200.", "HSE06+D3(BJ) states of a free atom in the DFT code (1 atoms): 238 s on 8 vCPUs (Intel Xeon).", "HSE06+D3(BJ) single point of a clean slab, for its band edges, in the DFT code (60 atoms): 9 s on one H200.", "HSE06+D3(BJ) single points, with the search for lower states, in the DFT code (61 atoms): 73 s on one H100."]}